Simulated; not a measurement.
{"material": "amorphous Mg₀.₈Ba₀.₂O₁ on monolayer WS₂", "family": "amorphous insulators on monolayer channels", "design": {"channel": "WS2", "host": "Mg", "guest": "Ba", "share": 0.2, "nitrogen": 0}, "what": "one periodic stack of amorphous Mg₀.₈Ba₀.₂O₁ and monolayer WS₂, with two interfaces", "formula": "Ba13Mg52W12H8O69S24", "method": "A stack is periodic, with one perfect trigonal prismatic sheet of 12 formula units between the two faces of a film of the insulator. The film was melted and quenched alone by the learned potential PET-MAD, with every mass set to 25 u, and four hydrogens on each face, which extra anions balance (two H₂O in an oxide). Restraints kept it within 21 Å, the anions apart, and each hydrogen on an anion near its face. That potential, with D3's dispersion, laid the sheet on the film and set the stack's height. Then r²SCAN+rVV10 relaxed its atoms for up to about eight steps at Γ, and r²SCAN at one other k-point lined up the sheet and the film's middle by the potentials at their atoms. The insulator's edges are medians over 6 cells of the glass alone, which PET-MAD quenched and r²SCAN relaxed. They are from PBE0 with 1/ε∞ of exact exchange, in one snapshot of PET-MAD's zero-point and 300 K vibrations. The sheet is cut from the 2H crystal, as r²SCAN+rVV10 relaxes that. Its edges are the free sheet's in HSE06, each moved as spin–orbit coupling moves r²SCAN's. The code is our DFT code, but for the crystal, the spin–orbit shifts and the glass's ε∞, which are VASP's.", "check_against_measurements": {"summary": "This method failed its check, against 20 barriers for holes by photoemission on MoS₂ and WS₂ of one or more layers. A change of insulator was 1.31 eV off (root mean square), where 0.5 was allowed and predicting no change gives 1.28. The values were 1.0 eV off, and the worst, one each of TiO₂ and ZnO, 2.5 eV. Three changes of channel on silica were 0.95 eV off, against 0.57. Six conduction edges by internal photoemission were from 0.4 eV too low to 1.4 eV too high. These figures are from before hydrogen was tethered to the anions in the melt. The channel's gap, which the barrier for electrons subtracts, is unchecked, as are the density, the permittivity and the bonds.", "properties": {}}, "caveats": ["The barriers rest on the dipoles of the film's faces, which the potential and the assumed amount of hydrogen set, and the standard errors leave that out. The potential feels no long-range field, and nothing keeps a film unpolarised. So a stack's barriers are for the film's middle, between faces whose own can differ by 2 eV. An insulator that is grown on a sheet may meet it quite differently, and its screening of the sheet's gap isn't included.", "A stack has a gap if r²SCAN gives it over 0.3 eV at its one k-point. The others are averaged in, and the mean is unsound if they are the majority.", "By our own rule, a cell is partly crystallised if its cations' strongest Bragg peak is over half a perfect crystal's. Glassy ones have 0.15 to 0.4 of it, and some lie between.", "The hybrid's gaps of these glasses can miss those of real films by about 2 eV either way. Silica's is 9.9 eV against a measured 8.9 (Afanas'ev and Stesmans, 2000).", "The quick quench leaves defects in some films, such as molecules of water, or silicon with under four anions."], "this_stack": {"electron_barrier_ev": 3.151, "hole_barrier_ev": 0.153, "r2scan_gap_at_one_k_point_ev": 0.462}, "mean_of_all_stacks": {"electron_barrier_ev": 3.209, "hole_barrier_ev": 0.093, "percent_with_a_gap": 75.0}, "partly_crystallised": false, "strongest_bragg_peak_of_the_cations": 0.278, "closest_pair_across_without_hydrogen": {"atoms": "S–Mg", "angstrom": 2.76}, "hydrogens_on_no_anion": 0, "oxygens_with_two_or_more_hydrogens": 0, "quench_ps": 14.4, "structure_from_learned_potential": {"lattice_angstrom": [[10.97, 0.0, 0.0], [-5.485, 9.5, 0.0], [0.0, 0.0, 26.018]], "sites_fractional": [["W", 0.1614, 0.6333, 0.0542], ["S", 0.8278, 0.2992, 0.9933], ["S", 0.8276, 0.3011, 0.1137], ["W", 0.3268, 0.9654, 0.055], ["S", 0.9966, 0.6346, 0.9938], ["S", 0.9937, 0.6322, 0.114], ["W", 0.1585, 0.1307, 0.0537], ["S", 0.829, 0.8011, 0.994], ["S", 0.8256, 0.7984, 0.1136], ["W", 0.3272, 0.4664, 0.0526], ["S", 0.9931, 0.1326, 0.994], ["S", 0.9945, 0.1334, 0.1143], ["W", 0.4934, 0.7992, 0.0539], ["S", 0.1592, 0.4659, 0.9939], ["S", 0.1619, 0.4656, 0.1134], ["W", 0.4955, 0.2993, 0.0528], ["S", 0.1614, 0.9654, 0.9942], ["S", 0.1602, 0.967, 0.1149], ["W", 0.6603, 0.6327, 0.0525], ["S", 0.3253, 0.2975, 0.9935], ["S", 0.3283, 0.2988, 0.111], ["W", 0.8275, 0.967, 0.0542], ["S", 0.4929, 0.6336, 0.9927], ["S", 0.4939, 0.6309, 0.1124], ["W", 0.6618, 0.1331, 0.0538], ["S", 0.3272, 0.8009, 0.9947], ["S", 0.3278, 0.7987, 0.1146], ["W", 0.8279, 0.4666, 0.053], ["S", 0.493, 0.1297, 0.9937], ["S", 0.4956, 0.1342, 0.1131], ["W", 0.9948, 0.7997, 0.0544], ["S", 0.6613, 0.4662, 0.9925], ["S", 0.6605, 0.467, 0.112], ["W", 0.9933, 0.2988, 0.054], ["S", 0.6606, 0.9657, 0.9942], ["S", 0.6601, 0.9659, 0.114], ["O", 0.1153, 0.7295, 0.4813], ["O", 0.3788, 0.7925, 0.5457], ["O", 0.3394, 0.2959, 0.7984], ["O", 0.2638, 0.0093, 0.8502], ["O", 0.245, 0.7264, 0.7961], ["O", 0.1845, 0.1395, 0.2647], ["O", 0.3492, 0.0112, 0.3759], ["Mg", 0.7015, 0.3933, 0.4115], ["Mg", 0.6335, 0.6036, 0.3675], ["O", 0.9643, 0.8191, 0.2394], ["Mg", 0.5124, 0.7009, 0.2928], ["O", 0.8119, 0.8631, 0.5937], ["Mg", 0.4122, 0.7494, 0.8373], ["Mg", 0.3188, 0.4642, 0.3697], ["Ba", 0.292, 0.524, 0.5062], ["Mg", 0.2828, 0.4363, 0.7774], ["O", 0.7453, 0.8818, 0.4372], ["O", 0.4958, 0.2839, 0.4272], ["O", 0.5834, 0.958, 0.3918], ["Mg", 0.538, 0.5069, 0.5784], ["Mg", 0.745, 0.8288, 0.5142], ["O", 0.8591, 0.079, 0.8079], ["Ba", 0.0811, 0.1658, 0.5258], ["O", 0.9806, 0.2576, 0.6862], ["Mg", 0.5941, 0.6885, 0.7852], ["O", 0.4739, 0.5692, 0.4166], ["Mg", 0.9304, 0.904, 0.4321], ["Mg", 0.7532, 0.9639, 0.3629], ["Mg", 0.3823, 0.1704, 0.7585], ["O", 0.6089, 0.1384, 0.4774], ["O", 0.5793, 0.379, 0.5414], ["O", 0.2358, 0.9861, 0.7305], ["Mg", 0.5404, 0.4814, 0.4707], ["Mg", 0.9949, 0.9696, 0.6282], ["O", 0.9108, 0.8116, 0.5018], ["Mg", 0.5011, 0.452, 0.8399], ["O", 0.4486, 0.5029, 0.3111], ["O", 0.2575, 0.4893, 0.7058], ["Mg", 0.1908, 0.8674, 0.7988], ["Mg", 0.4301, 0.5909, 0.6697], ["Mg", 0.8679, 0.7193, 0.5767], ["O", 0.518, 0.3124, 0.227], ["Mg", 0.5219, 0.0114, 0.5419], ["O", 0.364, 0.491, 0.6046], ["O", 0.0802, 0.1362, 0.8852], ["Mg", 0.5081, 0.1357, 0.215], ["Mg", 0.0344, 0.9095, 0.7313], ["Ba", 0.1398, 0.6612, 0.5884], ["Mg", 0.631, 0.4846, 0.703], ["O", 0.3414, 0.7382, 0.4311], ["Mg", 0.1706, 0.9728, 0.2365], ["O", 0.6695, 0.9558, 0.5312], ["Mg", 0.5331, 0.7746, 0.5726], ["Mg", 0.811, 0.252, 0.3114], ["Mg", 0.4755, 0.2138, 0.4999], ["Mg", 0.0264, 0.2775, 0.3919], ["O", 0.5375, 0.1421, 0.7932], ["O", 0.5468, 0.7927, 0.6466], ["Mg", 0.2842, 0.1979, 0.4298], ["Mg", 0.1217, 0.8999, 0.5133], ["O", 0.6983, 0.1811, 0.242], ["O", 0.1498, 0.4778, 0.378], ["Mg", 0.0677, 0.113, 0.3244], ["Ba", 0.3404, 0.1147, 0.6253], ["Ba", 0.3277, 0.392, 0.2264], ["Mg", 0.1492, 0.5791, 0.3109], ["Mg", 0.0117, 0.2259, 0.8433], ["Mg", 0.3463, 0.7878, 0.2374], ["Mg", 0.1346, 0.5733, 0.846], ["O", 0.9111, 0.4899, 0.4263], ["O", 0.9247, 0.1877, 0.4546], ["Mg", 0.2587, 0.178, 0.8616], ["Ba", 0.4427, 0.8863, 0.7162], ["O", 0.6889, 0.7878, 0.3279], ["Mg", 0.5333, 0.767, 0.4254], ["Mg", 0.5415, 0.1147, 0.4041], ["Mg", 0.9166, 0.5576, 0.3527], ["O", 0.112, 0.7192, 0.3581], ["Mg", 0.1489, 0.9052, 0.384], ["O", 0.9869, 0.7899, 0.7886], ["Mg", 0.86, 0.7854, 0.3074], ["O", 0.698, 0.5856, 0.6309], ["O", 0.1918, 0.5889, 0.2326], ["O", 0.676, 0.2617, 0.3569], ["O", 0.422, 0.5733, 0.8249], ["Mg", 0.1284, 0.6197, 0.4194], ["O", 0.5651, 0.8462, 0.7876], ["Mg", 0.8971, 0.6309, 0.4766], ["Ba", 0.7853, 0.4843, 0.2346], ["O", 0.3578, 0.7315, 0.3085], ["Ba", 0.0302, 0.4733, 0.7333], ["Mg", 0.6571, 0.2537, 0.7373], ["Mg", 0.714, 0.7671, 0.6629], ["O", 0.3394, 0.9614, 0.2303], ["Mg", 0.1549, 0.3449, 0.6399], ["O", 0.4698, 0.288, 0.8866], ["Mg", 0.4619, 0.0992, 0.8618], ["O", 0.1074, 0.403, 0.8125], ["O", 0.5672, 0.648, 0.525], ["O", 0.3244, 0.3165, 0.4915], ["O", 0.9425, 0.451, 0.2979], ["Mg", 0.7197, 0.0419, 0.4607], ["O", 0.5118, 0.2777, 0.699], ["Ba", 0.9044, 0.8892, 0.8632], ["O", 0.1345, 0.1609, 0.6185], ["Mg", 0.6631, 0.0433, 0.8035], ["O", 0.8948, 0.5667, 0.5504], ["O", 0.132, 0.0083, 0.4487], ["O", 0.5803, 0.1244, 0.6024], ["Mg", 0.3727, 0.8474, 0.3653], ["Ba", 0.439, 0.248, 0.3206], ["Ba", 0.777, 0.0806, 0.6251], ["O", 0.7722, 0.5854, 0.3219], ["O", 0.6897, 0.6094, 0.8264], ["O", 0.0532, 0.3816, 0.5749], ["O", 0.2814, 0.6612, 0.8973], ["Ba", 0.861, 0.3388, 0.5076], ["O", 0.5865, 0.6268, 0.7166], ["O", 0.7233, 0.5741, 0.4327], ["Mg", 0.8395, 0.593, 0.7962], ["O", 0.7018, 0.1045, 0.7237], ["O", 0.904, 0.1462, 0.336], ["O", 0.9382, 0.5332, 0.8459], ["O", 0.5051, 0.7538, 0.2214], ["O", 0.3387, 0.0173, 0.5208], ["Ba", 0.7376, 0.3797, 0.6162], ["Mg", 0.3172, 0.846, 0.4833], ["O", 0.0752, 0.8623, 0.5953], ["O", 0.8953, 0.9346, 0.6964], ["O", 0.5524, 0.986, 0.8744], ["O", 0.7824, 0.4632, 0.7354], ["Mg", 0.8789, 0.0981, 0.7326], ["O", 0.2012, 0.2534, 0.3745], ["O", 0.9876, 0.9219, 0.3568], ["H", 0.5743, 0.7936, 0.1949], ["H", 0.7452, 0.1449, 0.2211], ["H", 0.1168, 0.5458, 0.2082], ["H", 0.9196, 0.8298, 0.2092], ["H", 0.8751, 0.4682, 0.8709], ["H", 0.3055, 0.5984, 0.914], ["H", 0.5008, 0.3137, 0.9214], ["H", 0.5825, 0.9744, 0.9078]]}, "structure_after_r2scan": {"lattice_angstrom": [[10.97, 0.0, 0.0], [-5.485, 9.5, 0.0], [0.0, 0.0, 26.018]], "sites_fractional": [["W", 0.1495, 0.6079, 0.0516], ["S", 0.8153, 0.2732, 0.9907], ["S", 0.8157, 0.2737, 0.1117], ["W", 0.3144, 0.9398, 0.0524], ["S", 0.9832, 0.6081, 0.9912], ["S", 0.982, 0.6063, 0.1123], ["W", 0.1458, 0.1052, 0.0511], ["S", 0.8152, 0.7738, 0.9923], ["S", 0.8136, 0.772, 0.1124], ["W", 0.314, 0.4389, 0.0503], ["S", 0.9803, 0.1053, 0.9908], ["S", 0.9822, 0.1074, 0.1129], ["W", 0.4795, 0.7727, 0.0516], ["S", 0.1466, 0.4396, 0.9907], ["S", 0.1482, 0.4393, 0.1111], ["W", 0.4826, 0.274, 0.0508], ["S", 0.1477, 0.939, 0.9912], ["S", 0.1476, 0.9405, 0.1126], ["W", 0.647, 0.6058, 0.0514], ["S", 0.3125, 0.2708, 0.9904], ["S", 0.3151, 0.2713, 0.1101], ["W", 0.8157, 0.9412, 0.0526], ["S", 0.4811, 0.6071, 0.9905], ["S", 0.4797, 0.6046, 0.1112], ["W", 0.6489, 0.1072, 0.0513], ["S", 0.3145, 0.7753, 0.9912], ["S", 0.3147, 0.7735, 0.1127], ["W", 0.8161, 0.4405, 0.0512], ["S", 0.4808, 0.105, 0.9912], ["S", 0.4833, 0.1088, 0.1115], ["W", 0.982, 0.7733, 0.0522], ["S", 0.6505, 0.4422, 0.991], ["S", 0.6484, 0.4399, 0.1114], ["W", 0.9812, 0.2717, 0.0513], ["S", 0.6486, 0.9391, 0.9919], ["S", 0.6474, 0.9403, 0.1119], ["O", 0.1173, 0.7338, 0.487], ["O", 0.3924, 0.7981, 0.55], ["O", 0.3396, 0.285, 0.8018], ["O", 0.2765, 0.0016, 0.8597], ["O", 0.2207, 0.7054, 0.8003], ["O", 0.1806, 0.1424, 0.2599], ["O", 0.3534, 0.0436, 0.3694], ["Mg", 0.7054, 0.4356, 0.4044], ["Mg", 0.6801, 0.6773, 0.3829], ["O", 0.9673, 0.8156, 0.2403], ["Mg", 0.5073, 0.7016, 0.2894], ["O", 0.8087, 0.8668, 0.6009], ["Mg", 0.3899, 0.7231, 0.8316], ["Mg", 0.3162, 0.4759, 0.3678], ["Ba", 0.2902, 0.5362, 0.5223], ["Mg", 0.2773, 0.4215, 0.7832], ["O", 0.7325, 0.8659, 0.4233], ["O", 0.504, 0.3022, 0.4305], ["O", 0.589, 0.9818, 0.3862], ["Mg", 0.5337, 0.4954, 0.584], ["Mg", 0.7234, 0.7963, 0.4961], ["O", 0.8692, 0.063, 0.8112], ["Ba", 0.0845, 0.1774, 0.5293], ["O", 0.9975, 0.2614, 0.6914], ["Mg", 0.5978, 0.6935, 0.7888], ["O", 0.4821, 0.5936, 0.4077], ["Mg", 0.946, 0.9702, 0.4321], ["Mg", 0.7521, 0.9821, 0.3535], ["Mg", 0.3911, 0.1739, 0.7568], ["O", 0.6159, 0.143, 0.4775], ["O", 0.5366, 0.3315, 0.5597], ["O", 0.2426, 0.9839, 0.7348], ["Mg", 0.5175, 0.4881, 0.4661], ["Mg", 0.9982, 0.9645, 0.6313], ["O", 0.9162, 0.8381, 0.4998], ["Mg", 0.5094, 0.4494, 0.8396], ["O", 0.4032, 0.4994, 0.2995], ["O", 0.2678, 0.4807, 0.7134], ["Mg", 0.2005, 0.869, 0.8036], ["Mg", 0.4361, 0.5898, 0.6755], ["Mg", 0.8545, 0.7233, 0.5761], ["O", 0.5148, 0.3198, 0.2229], ["Mg", 0.5374, 0.0116, 0.5435], ["O", 0.3587, 0.4709, 0.6133], ["O", 0.0925, 0.1412, 0.8931], ["Mg", 0.5064, 0.1424, 0.2167], ["Mg", 0.0429, 0.9138, 0.7368], ["Ba", 0.1234, 0.6668, 0.5876], ["Mg", 0.6451, 0.4896, 0.7037], ["O", 0.3403, 0.7676, 0.4277], ["Mg", 0.1729, 0.9719, 0.2409], ["O", 0.6761, 0.9448, 0.523], ["Mg", 0.5684, 0.7926, 0.5757], ["Mg", 0.8172, 0.2771, 0.3097], ["Mg", 0.4846, 0.213, 0.5002], ["Mg", 0.0335, 0.2843, 0.3893], ["O", 0.5379, 0.1404, 0.7918], ["O", 0.5479, 0.7851, 0.6503], ["Mg", 0.2888, 0.2149, 0.4288], ["Mg", 0.1239, 0.9128, 0.5125], ["O", 0.6998, 0.1965, 0.2413], ["O", 0.1458, 0.4896, 0.3782], ["Mg", 0.0704, 0.1286, 0.3196], ["Ba", 0.3556, 0.1254, 0.6212], ["Ba", 0.2967, 0.3914, 0.2205], ["Mg", 0.1622, 0.5942, 0.3107], ["Mg", 0.0122, 0.2171, 0.8483], ["Mg", 0.345, 0.7896, 0.2345], ["Mg", 0.1162, 0.5598, 0.8528], ["O", 0.9149, 0.5211, 0.422], ["O", 0.9252, 0.1558, 0.4457], ["Mg", 0.2658, 0.1705, 0.8656], ["Ba", 0.4711, 0.9205, 0.7086], ["O", 0.6931, 0.8065, 0.3174], ["Mg", 0.5174, 0.784, 0.414], ["Mg", 0.5492, 0.1393, 0.4014], ["Mg", 0.9343, 0.5836, 0.3499], ["O", 0.1266, 0.7463, 0.3561], ["Mg", 0.1519, 0.9304, 0.3831], ["O", 0.9947, 0.7959, 0.795], ["Mg", 0.8655, 0.8019, 0.307], ["O", 0.7024, 0.5847, 0.633], ["O", 0.1905, 0.5895, 0.2307], ["O", 0.6815, 0.2914, 0.3538], ["O", 0.4227, 0.5639, 0.8269], ["Mg", 0.1341, 0.6406, 0.4197], ["O", 0.555, 0.8458, 0.7922], ["Mg", 0.9013, 0.6527, 0.4767], ["Ba", 0.7694, 0.4995, 0.2386], ["O", 0.3657, 0.7527, 0.3071], ["Ba", 0.0464, 0.4862, 0.7342], ["Mg", 0.6714, 0.2615, 0.7408], ["Mg", 0.7196, 0.7694, 0.6677], ["O", 0.3381, 0.9618, 0.224], ["Mg", 0.1767, 0.3376, 0.6525], ["O", 0.4824, 0.2912, 0.8871], ["Mg", 0.4792, 0.1092, 0.8619], ["O", 0.1003, 0.3952, 0.8176], ["O", 0.5642, 0.6347, 0.5299], ["O", 0.3137, 0.3451, 0.4842], ["O", 0.9504, 0.4776, 0.2924], ["Mg", 0.7152, 0.0378, 0.4558], ["O", 0.5266, 0.2811, 0.6993], ["Ba", 0.9043, 0.8801, 0.8668], ["O", 0.1345, 0.1566, 0.6211], ["Mg", 0.6741, 0.0436, 0.8057], ["O", 0.8757, 0.5666, 0.5467], ["O", 0.1433, 0.0264, 0.4482], ["O", 0.5915, 0.1043, 0.6087], ["Mg", 0.3638, 0.8718, 0.3607], ["Ba", 0.4404, 0.2809, 0.3192], ["Ba", 0.814, 0.1021, 0.6245], ["O", 0.7755, 0.6066, 0.3333], ["O", 0.6967, 0.6182, 0.8318], ["O", 0.0281, 0.3714, 0.5685], ["O", 0.2823, 0.6353, 0.899], ["Ba", 0.8679, 0.3526, 0.4965], ["O", 0.5978, 0.6282, 0.7215], ["O", 0.7159, 0.5929, 0.4442], ["Mg", 0.8453, 0.5975, 0.8011], ["O", 0.7213, 0.114, 0.7293], ["O", 0.9098, 0.1679, 0.3301], ["O", 0.9276, 0.5345, 0.8574], ["O", 0.4954, 0.7468, 0.2157], ["O", 0.3422, 0.021, 0.5223], ["Ba", 0.7403, 0.373, 0.6142], ["Mg", 0.3207, 0.8496, 0.4891], ["O", 0.0697, 0.859, 0.5939], ["O", 0.9056, 0.9379, 0.7008], ["O", 0.6198, 0.0601, 0.8795], ["O", 0.7942, 0.4701, 0.7409], ["Mg", 0.8935, 0.1004, 0.7365], ["O", 0.2048, 0.2643, 0.3708], ["O", 0.9895, 0.9447, 0.3553], ["H", 0.5794, 0.805, 0.1965], ["H", 0.7459, 0.153, 0.224], ["H", 0.0907, 0.5444, 0.2245], ["H", 0.9276, 0.8373, 0.211], ["H", 0.8543, 0.458, 0.8765], ["H", 0.3146, 0.5677, 0.8981], ["H", 0.527, 0.3208, 0.9201], ["H", 0.6337, 0.0127, 0.9078]]}, "definitions": "The barrier for holes is the channel's valence edge less the insulator's, and that for electrons is the insulator's conduction edge less the channel's. By our own rule, the glass's valence edge passes over one filled level for every 20 anions, which in oxides usually puts it 0.2 to 0.7 eV under the highest, and with nitrogen can put it further. Its conduction edge passes over up to as many empty levels that are spread over fewer than ten atoms.", "run_times": ["r²SCAN and HSE06 on the channel in our DFT code, 2 runs (3 to 12 atoms): 22 to 28 s each on 16 vCPUs (AMD EPYC, Intel Xeon).", "melt, quench and vibrations of the glass with PET-MAD, 6 runs (120 atoms): 1,067 to 2,972 s each on 4 vCPUs (AMD EPYC, Intel Xeon).", "r²SCAN relaxation of the glass in our DFT code, 6 runs (120 atoms): 136 to 436 s each on 16 vCPUs (AMD EPYC, Intel Xeon).", "levels of the glass in our DFT code, once with HSE06 and twice with dielectric-dependent PBE0, 6 runs (120 atoms): 425 to 1,077 s each on 16 vCPUs (AMD EPYC, Intel Xeon).", "melt and quench of the film with PET-MAD, 16 runs (142 atoms): 2,231 to 6,253 s each on 4 vCPUs (AMD EPYC).", "relaxation of the sheet on the film with PET-MAD and D3, 16 runs (178 atoms): 315 to 728 s each on 4 vCPUs (AMD EPYC).", "r²SCAN+rVV10 relaxation of the stack in our DFT code, 16 runs (178 atoms): 97 to 326 s each on 16 vCPUs (AMD EPYC, Intel Xeon)."]}